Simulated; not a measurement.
{"formula": "Fe3Co", "space_group": "P4/mmm", "property": "surface energy and work function", "of": {"face": "(0 0 1)", "terminations": ["FeCo, with 2 Fe at 1.42 Å beneath it as cut", "2 Fe, with FeCo at 1.42 Å beneath it as cut"]}, "method": {"name": "r²SCAN on a slab", "program": "dft", "known_error": "In our r²SCAN tests on four faces of Fe and Ni, work functions were 0.25 to 1.0 eV too low, and Fe's mean surface energy matched measurement; other magnets' are untested."}, "notes": ["The slab was started in the crystal's magnetic order, and no other was tried at the face.", "The surface stress is rough: in our test on one face of a metal, it went from 0.8 to 1.9 N/m with the mesh and the thickness.", "The moments are sizes, for each element's outermost atoms, however deep those lie. Each is within a sphere whose radius is about 0.4 of its atom's shortest bond, so a change in that bond at the face changes the value by that alone.", "The cut breaks 43.3 Fe–Fe (2.46 to 2.83 Å), 24.7 Fe–Co (2.46 Å) and 6.2 Co–Co (2.83 Å) bonds per nm², for the two new faces together.", "The slab's two sides differ, so its energy and stress are their means, and any pair of numbers is in the order of the terminations.", "The slab is bare and stoichiometric. A learned potential (PET-OMat) chose its cut and starting positions, from which r²SCAN relaxed it, with its middle held. A reconstruction may have been missed, and no other thickness was tried.", "The remaining notes are on the crystal's structure and ground state.", "r²SCAN puts the magnetic metals Cr, Fe and Co too low in energy beside many of their compounds, so one that has been made can seem unstable, most of all where that element is among its competing phases.", "r²SCAN can give a metal moments that are too large, or that the real one lacks, and can choose the wrong order."], "values": {"mean_surface_energy_J_per_m2": 2.76, "work_function_eV": [3.74, 3.72], "mean_tensile_surface_stress_averaged_over_directions_N_per_m": 2.5, "outer_atoms_move_out_from_slab_middle_A": [{"Fe": 0.1, "Co": -0.1}, {"Fe": -0.03}], "moment_within_spheres_of_topmost_atoms_μB": [{"Fe": 3.26, "Co": 2.0}, {"Fe": 3.19, "Co": 1.94}], "their_moment_within_spheres_in_the_crystal_μB": [{"Fe": 2.69, "Co": 1.92}, {"Fe": 2.87, "Co": 1.92}]}, "structure": {"cell": {"a": 4.022, "c": 2.834}, "sites": [["Fe", "1a", 0, 0, 0], ["Fe", "2e", 0, 0.5, 0.5], ["Co", "1c", 0.5, 0.5, 0]], "relaxed_in": "r²SCAN", "starting_structure": "a calculated one from the Materials Project", "slab": {"atoms": 16, "thickness_A": 11.3, "surface_cell": {"a": 4.02, "b": 4.02, "gamma": 90.0}}}, "ground_state": {"method": "r²SCAN", "program": "dft", "energy_above_hull_meV_per_atom": 5, "magnetic_order": "ferromagnetic"}, "run_times": {"this_property": ["The learned potential PET-OMat, first guess at the structure, which DFT may not use (4 atoms): 7 s on 4 vCPUs (Intel Xeon).", "The learned potential PET-OMat, screening and relaxations of candidate slabs, 3 runs (at most 96 atoms): from 22 s (1 face) to 82 s (13 faces) on 16 vCPUs, summing to 2.2 min.", "r²SCAN relaxation in a fixed cell (12 atoms, 117 k-points, spin-polarised, cell with vacuum, 5 steps): 1.7 min on 4 vCPUs (Intel Xeon Platinum 8259CL).", "r²SCAN relaxation in a fixed cell, 3 runs (spin-polarised, cell with vacuum): from 25 s (16 atoms, 81 k-points, 4 steps) to 2.6 min (32 atoms, 52 k-points, 5 steps) on 16 vCPUs (AMD EPYC), summing to 3.9 min.", "r²SCAN single point, 4 runs (spin-polarised): from 25 s (4 atoms, 4,508 k-points) to 2.0 min (12 atoms, 280 k-points, cell with vacuum) on 4 vCPUs, summing to 4.0 min.", "r²SCAN single point, 4 runs (spin-polarised): from 42 s (16 atoms, 196 k-points, cell with vacuum) to 3.0 min (32 atoms, 100 k-points, cell with vacuum) on 16 vCPUs (AMD EPYC), summing to 5.5 min.", "Together these used 3.5 vCPU-hours.", "These runs were for 4 cuts of its faces together."]}}